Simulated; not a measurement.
{"formula": "Ge", "space_group": "Fd-3m", "property": "self-trapping of a carrier as a small polaron", "of": {"carrier": "electron"}, "method": {"name": "r²SCAN supercell at one k-point, searched from several distortions in PBEsol, with the carrier's self-interaction avoided by taking its energy from an orbital of the distorted, neutral cell and its forces from a run with a twentieth of it", "program": "VASP 6.6.1, with our DFT code for the permittivities", "known_error": "In 34 cases in oxides and halides, of which only three were free holes, it agreed with measurement on whether a carrier traps itself."}, "values": {"trapping_energy_eV": 0.0}, "structure": {"origin_choice": 2, "cell": {"a": 15.249}, "sites": [["Ge", "8a", 0.125, 0.125, 0.125], ["Ge", "32e", 0.2169, 0.2169, 0.2169], ["Ge", "96g", 0.0674, 0.0674, 0.3704]], "relaxed_in": "r²SCAN", "starting_structure": "a calculated one from the Materials Project"}, "ground_state": {"method": "r²SCAN", "program": "our DFT code", "energy_above_hull_meV_per_atom": 45, "magnetic_order": "none"}, "notes_on_the_results": {"notes": ["The supercell has 68 atoms, and its images lie 10.8 Å apart. In that cell, at one mean-value k-point, away from Γ, VASP relaxed one starting distortion with PBEsol, in which it never bound the electron, and then that one with r²SCAN. In r²SCAN, at that k-point, the undistorted cell's lowest empty orbital is 100% on Ge, counting only what lies within spheres about the atoms, which would miss much of it if it is s-like.", "No self-trapped electron was found. From the likeliest starting structure it spread too far to count as localised in both functionals, even when the forces that it exerts on the atoms were artificially increased. So the trapping energy is given as 0. A large polaron, wider than the cell, isn't ruled out.", "The remaining notes are on the crystal's structure and ground state.", "Another structure of this formula, a measured one (COD 9011999) in space group Fd-3m too but with its atoms arranged differently, lies 44 meV per atom below the crystal.", "At its size, the gap in r²SCAN is typically 20 to 40% too narrow, by our tests, and can be under half the real one."]}, "run_times": {"this_property": ["Our DFT code, r²SCAN single point (34 atoms, 16 k-points): 17 s on 4 vCPUs (AMD EPYC).", "Our DFT code, r²SCAN DFPT Γ-point phonons, permittivity and Born charges with their ground state (34 atoms, 3×3×3 k-mesh, 4×4×4 k-mesh for the density and further k-points of its own for the field's response): 4.8 min on 16 vCPUs (AMD EPYC)."]}}